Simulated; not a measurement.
{"formula": "Li3V2F8", "space_group": "P2_1/c", "property": "orbital make-up of the electronic states", "method": {"name": "r²SCAN+U (U = 1 eV on V), with Löwdin's projections of the states", "program": "our DFT code", "known_error": "In our tests on eleven compounds of Cr to Ni, VASP's U, which acts on other orbitals than our DFT code's, gave the d states 1 to 9 points more of the valence edge, in one made the lowest empty state another band's, and moved the d states' centre up by up to 0.4 eV and the anion's p down by up to 0.6 in the five where those were compared, while another choice of orbitals often changes a share by 10 to 60% of itself."}, "notes": ["Our DFT code projects the states on free atoms' orbitals, made orthogonal by Löwdin's method, and our own script averages over energy, so counts and shares are approximate.", "A shell's centre is the mean energy of the middle 80% of its filled states, over all its element's atoms, and its marks are the means around their 10% and 90% points. Its count includes its share of the bonds, so a formally empty shell has one too.", "What a shell has below the lowest energy that is counted, as in the 2s bands of N, O and F, is left out, so its count can be short.", "Energies are from the Fermi level, and states are counted down to −12 eV. A shell may have gaps between its marks, so its centre is a mean and needn't be a level. Weight in a distant band can pull a mark far out, and the centre too.", "The U lowers the filled states of the shell that it acts on and raises the empty ones, so these figures depend on its size.", "Densities of states are of both spins, and are converged to about 5%, except beside narrow peaks and in dips. Those at the Fermi level are averaged over about 0.1 eV, so beside a steep edge they take in its tail.", "The rest of the states lies in shells that aren't named, such as most elements' outer s, or in no orbital, as between the atoms. Most metals' empty p shells aren't projected on, so their neighbours' counts and shares take in part of that weight.", "The remaining notes are on the crystal's structure and ground state.", "r²SCAN+U can choose the wrong magnetic order, or give one to a crystal that really has none."], "caution": "The crystal's structure or ground state is in some doubt; see the notes after the results.", "values": {"filled_shells": {"V 3d": {"electrons_per_atom": 3.1, "centre_eV": -2.27, "lower_mark_eV": -7.3, "upper_mark_eV": -0.3}, "F 2p": {"electrons_per_atom": 5.7, "centre_eV": -6.25, "lower_mark_eV": -7.6, "upper_mark_eV": -5.1}}, "states_at_the_fermi_level_per_eV_per_atom": 0.32, "mean_states_per_eV_per_atom_in_ranges_from_the_fermi_level": {"−1.5 to 0 eV": 0.26, "−0.3 to 0 eV": 0.26, "0 to 0.3 eV": 0.26, "0 to 1.5 eV": 0.051}, "shares_at_the_fermi_level_percent": {"V 3d": 89, "F 2p": 10, "the rest": 1}, "states_at_the_fermi_level_per_eV_per_atom_of_its_element": {"V 3d": 1.83, "F 2p": 0.051}}, "structure": {"cell": {"a": 5.614, "b": 5.021, "c": 9.929, "beta": 96.71}, "sites": [["Li", "2a", 0, 0, 0], ["Li", "4e", 0.4624, 0.032, 0.1378], ["V", "4e", 0.1335, 0.0147, 0.3709], ["F", "4e", 0.0622, 0.1879, 0.1873], ["F", "4e", 0.1567, 0.6735, 0.0533], ["F", "4e", 0.2994, 0.1561, 0.9486], ["F", "4e", 0.4143, 0.6401, 0.8025]], "relaxed_in": "r²SCAN+U (U = 1 eV on V)", "starting_structure": "a calculated one from the Alexandria database"}, "ground_state": {"method": "r²SCAN+U", "program": "our DFT code", "energy_above_hull_meV_per_atom": 41, "magnetic_order": "ferromagnetic", "kind_of_order_is_decided_in_this_method": false}, "notes_on_the_results": {"notes": ["Within 1.5 eV of the Fermi level the density of states, per eV and atom and averaged over about 0.1 eV, is highest (1.01) at −0.95 eV. It stays above half of that from −1.13 to −0.83 eV. Within 1.5 eV of the Fermi level it is lowest (0.000) at the upper end of that range.", "The remaining notes are on the crystal's structure and ground state.", "The magnetic order is undecided, since the lowest states are too close to rank with confidence.", "The electrons with a U may settle in several states, and this is the lowest that a search found in this cell.", "The ground state's Fermi level lies about 0.2 eV above a gap of about 0.6 eV, with 2 electrons between them for every 26 atoms, and about 0.2 eV below a gap of about 2.7 eV, with 2 holes between them for every 26 atoms.", "The crystal comes out as a metal with its U, which suits insulators: a U favours moments, and an order of charges or orbitals that would open a gap can be missed."]}, "run_times": {"this_property": ["Our DFT code, r²SCAN+U single point with density of states (26 atoms, 196 k-points, 1,092-point k-mesh for the density of states, spin-polarised): 3.1 min on 16 vCPUs (Intel Xeon)."]}}